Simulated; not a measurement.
{"material": "amorphous SiO₂/largely crystalline HfO₂ with an oxide layer of 50% Na and 50% Ti", "family": "dipole layers between amorphous silica and largely crystalline hafnia", "design": {"dopant": "Ti", "codopant": "Na", "share": 50}, "added_cations_1e14_per_cm2": {"Na": 3.63, "Ti": 3.63}, "method": "Learned potentials made this structure. NEP89 quenched the two films, and PET-MAD relaxed them, and then, with every mass set to 25 u, melted the middle of the stack at 5000 K, held it at 3200 K for 4.5 ps, cooled it to 1400 K in 9 ps and then to 100 K, and relaxed it. r²SCAN at 500 eV (PAW, Γ point, dipole correction) then relaxed it for up to 12 steps, towards 0.12 eV/Å. Atoms tagged 0 stayed where the potentials put them, and those tagged 2 moved as one body. The undoped stacks' and crystalline oxides' values were calculated beforehand in the DFT code, with the same PAW files. A threshold shift is the vacuum step of a blank, which is the same stack with a layer of HfO₂, less this stack's.", "check_against_measurements": "This method missed its check: for six elements, differences between mean shifts were 0.32 V off, where 0.25 was allowed and predicting no change gives 0.44. That supports a large change's direction, and not its size. The other quantities are unchecked. No measured shift was compared for Na. Measured with Ti alone, in other stacks: about +0.25 V for 1 nm of its oxide (Maeng et al., Applied Physics Letters 96, 082905, 2010).", "limits": "There is no silicon channel, gate metal or fixed charge, and the layer was put at the interface by hand. The potentials have no explicit long-range electrostatics. PET-MAD's energies favour large dipoles more than r²SCAN's do, so it probably exaggerates differences between layers. The slab's free faces can set its gap. The melt's height is fixed by an assumed volume for each oxide, which the added thickness mostly repeats.", "note": "This is one small glass. Its step scatters from glass to glass by 0.6 to 1.2 V, depending on the layer, so only the mean of many is a prediction. A state's shares are as the DFT code divides it among the atoms, and another division would give other shares.", "zero_of_the_shifts": "The blank only adds HfO₂ to HfO₂, which should shift nothing, yet its vacuum step lies 0.26 ± 0.05 V from that of the stack with no layer, for an unknown cause. So the zero of these shifts is unsure by about that much, and those from the blank were mostly more negative than the measured ones.", "threshold_shift_of_all_cells_V": {"mean": -0.97, "standard_error": 0.075, "cells": 127, "mean_from_the_stack_with_no_layer": -0.704}, "r2SCAN": {"vacuum_step_hafnia_less_silica_eV": -0.752, "slab_gap_eV": 3.098, "highest_filled_state_shares": {"Si": 0.04, "O": 0.93, "Hf": 0.0, "Na": 0.01, "Ti": 0.01}, "lowest_empty_state_shares": {"Si": 0.01, "O": 0.22, "Hf": 0.03, "Na": 0.0, "Ti": 0.74}, "threshold_shift_V": -0.864, "largest_force_left_eV_per_angstrom": 0.106, "dopants": {"Na": {"effective_coordination_number": 4.23, "oxygen_bond_angstrom": 2.377, "share_of_its_oxygens_on_Si": 0.65, "share_of_its_oxygens_on_Hf": 0.47}, "Ti": {"effective_coordination_number": 4.13, "oxygen_bond_angstrom": 1.854, "share_of_its_oxygens_on_Si": 0.5, "share_of_its_oxygens_on_Hf": 0.38}}, "Si_O_Si_bridges": 41, "oxygens_on_one_Si": 14, "O_O_bonds": 0}, "structure_from_the_learned_potentials": {"cell_angstrom": [10.5, 10.5, 28.0], "elements": "Si O Si O O O O O O Si O O O O Si Si O Si O Si O O O O Si O Si Si O O Si O O Si Si Si O O O Si O Si O O O Si Si Si Si O O O O O O O O O O O Si Si O O Si O O Si O O O O Hf O O O O O O O O O O O Hf Hf Hf O Hf O O O O O Hf Hf O O Hf O Hf O O O Hf O O O O Hf Hf O O Hf O O O O Hf Hf O O Hf Hf O O Hf O O Hf O O O Hf Hf O O O Hf O Hf O Hf O O Na Ti Ti O Ti O Na O O O O O O Ti O Na Na", "tags": "111010101100101011100001100001100000100110101101111001101110001000011100111121222112111212221112212122221211222122212111211211122111122112212222111111111111111111", "positions_angstrom": [[2.411, 8.677, 11.491], [1.415, 9.838, 11.983], [1.409, 7.211, 15.386], [9.895, 1.526, 6.08], [4.09, 0.154, 14.532], [2.95, 8.216, 5.358], [1.851, 6.235, 16.663], [3.954, 6.67, 8.782], [0.118, 0.95, 10.403], [0.239, 0.486, 11.995], [7.539, 0.433, 5.311], [5.524, 9.154, 5.282], [1.451, 7.312, 11.52], [8.316, 4.594, 7.723], [6.442, 9.355, 10.71], [4.426, 3.384, 8.605], [3.597, 2.279, 12.5], [7.197, 4.692, 8.87], [1.992, 2.695, 10.308], [0.412, 2.685, 6.622], [1.203, 8.597, 7.269], [1.874, 0.763, 8.247], [1.94, 2.366, 6.206], [6.98, 6.174, 9.548], [6.729, 6.637, 11.079], [10.326, 4.081, 6.058], [7.068, 9.426, 5.753], [8.041, 10.284, 8.352], [0.317, 2.795, 8.251], [5.563, 8.416, 9.73], [8.356, 0.029, 14.026], [9.375, 7.399, 7.303], [2.1, 6.208, 6.852], [9.219, 7.242, 5.686], [4.06, 9.236, 6.012], [2.875, 1.327, 7.057], [9.354, 10.269, 12.658], [3.12, 4.274, 8.277], [8.546, 5.795, 5.36], [8.796, 4.615, 11.269], [5.452, 10.196, 11.612], [1.636, 7.568, 6.079], [7.273, 8.134, 11.463], [5.764, 4.244, 8.252], [7.894, 3.886, 10.119], [3.213, 3.204, 11.306], [8.265, 1.59, 6.188], [4.145, 8.258, 9.011], [0.537, 6.709, 10.316], [4.503, 3.157, 10.212], [7.536, 10.212, 9.873], [0.289, 7.352, 5.153], [3.415, 0.221, 6.013], [9.864, 5.76, 10.826], [2.957, 8.855, 9.958], [9.588, 9.929, 8.017], [2.965, 4.779, 11.819], [0.618, 1.619, 13.049], [6.788, 10.375, 13.687], [7.849, 1.303, 7.767], [10.303, 8.498, 8.066], [2.657, 5.803, 8.326], [1.416, 5.872, 9.31], [7.112, 9.356, 7.385], [8.732, 4.411, 6.179], [4.313, 8.902, 7.563], [8.168, 8.371, 5.151], [1.07, 1.79, 9.334], [3.641, 8.324, 12.492], [10.414, 8.031, 9.61], [4.19, 2.051, 7.703], [7.878, 3.098, 5.686], [4.431, 9.841, 16.439], [4.866, 2.847, 18.79], [4.156, 7.742, 17.251], [8.67, 9.426, 15.176], [0.914, 4.03, 22.848], [9.868, 8.468, 18.11], [4.416, 4.03, 22.848], [0.915, 9.279, 22.848], [9.667, 1.621, 20.839], [4.424, 5.594, 19.206], [2.732, 0.39, 17.123], [7.915, 9.278, 22.848], [8.307, 9.374, 17.16], [1.032, 4.283, 17.026], [6.103, 4.464, 18.683], [4.417, 9.279, 22.848], [2.823, 6.802, 18.552], [6.166, 9.596, 21.028], [6.164, 1.623, 20.839], [9.667, 9.596, 21.028], [7.878, 0.158, 19.037], [7.983, 7.252, 17.017], [9.875, 2.947, 14.041], [2.665, 8.128, 22.419], [4.412, 6.838, 22.786], [9.726, 5.421, 17.025], [9.666, 2.879, 22.421], [2.205, 6.704, 14.081], [4.416, 5.464, 21.318], [7.918, 4.029, 22.849], [7.918, 6.837, 22.789], [4.417, 1.589, 22.795], [1.031, 9.753, 17.568], [2.665, 4.348, 21.03], [10.324, 6.998, 14.921], [1.975, 8.521, 18.721], [9.667, 4.343, 21.026], [6.166, 2.878, 22.422], [9.667, 8.128, 22.419], [10.427, 3.237, 18.249], [0.916, 6.837, 22.792], [4.417, 0.217, 21.323], [2.66, 6.874, 20.834], [5.975, 5.191, 16.891], [0.917, 1.588, 22.794], [7.535, 2.757, 18.457], [5.966, 7.154, 16.365], [9.429, 1.718, 18.716], [2.668, 1.626, 20.84], [4.552, 5.557, 14.17], [9.523, 6.544, 18.668], [2.666, 2.88, 22.423], [8.818, 4.544, 14.692], [0.988, 0.717, 19.138], [2.927, 1.724, 18.714], [6.167, 4.346, 21.03], [6.167, 6.872, 20.836], [6.121, 1.242, 18.634], [6.297, 9.105, 17.177], [4.388, 0.306, 19.202], [0.929, 5.781, 19.086], [7.917, 0.214, 21.321], [0.915, 5.466, 21.318], [6.408, 3.614, 13.499], [5.38, 6.229, 11.872], [7.916, 1.587, 22.79], [0.917, 0.216, 21.322], [7.866, 5.52, 19.23], [7.918, 5.463, 21.319], [9.669, 6.871, 20.836], [6.166, 8.129, 22.418], [2.667, 9.6, 21.031], [1.567, 8.75, 15.846], [6.039, 2.808, 15.531], [8.847, 6.095, 15.538], [5.059, 9.625, 13.49], [5.546, 0.989, 16.748], [6.279, 5.287, 13.491], [7.122, 6.513, 14.712], [2.526, 1.836, 14.342], [9.471, 3.541, 12.178], [2.604, 3.336, 17.669], [8.621, 1.529, 14.565], [5.168, 8.44, 14.902], [7.728, 5.657, 12.026], [0.866, 3.401, 15.274], [3.492, 6.2, 12.891], [9.749, 0.42, 17.192], [5.789, 1.98, 12.023], [9.681, 7.96, 12.893]]}, "structure_after_r2SCAN": {"cell_angstrom": [10.5, 10.5, 28.0], "elements": "Si O Si O O O O O O Si O O O O Si Si O Si O Si O O O O Si O Si Si O O Si O O Si Si Si O O O Si O Si O O O Si Si Si Si O O O O O O O O O O O Si Si O O Si O O Si O O O O Hf O O O O O O O O O O O Hf Hf Hf O Hf O O O O O Hf Hf O O Hf O Hf O O O Hf O O O O Hf Hf O O Hf O O O O Hf Hf O O Hf Hf O O Hf O O Hf O O O Hf Hf O O O Hf O Hf O Hf O O Na Ti Ti O Ti O Na O O O O O O Ti O Na Na", "tags": "111010101100101011100001100001100000100110101101111001101110001000011100111121222112111212221112212122221211222122212111211211122111122112212222111111111111111111", "positions_angstrom": [[2.473, 8.582, 11.485], [1.563, 9.804, 11.951], [1.435, 6.892, 15.298], [9.895, 1.526, 6.08], [4.218, -0.047, 14.495], [2.95, 8.216, 5.358], [1.991, 5.961, 16.557], [3.954, 6.67, 8.782], [0.145, 0.869, 10.372], [0.313, 0.346, 11.94], [7.539, 0.433, 5.311], [5.524, 9.154, 5.282], [1.458, 7.272, 11.505], [8.316, 4.594, 7.723], [6.467, 9.292, 10.687], [4.426, 3.384, 8.605], [3.594, 2.186, 12.457], [7.21, 4.654, 8.877], [1.981, 2.67, 10.292], [0.412, 2.685, 6.622], [1.203, 8.597, 7.269], [1.874, 0.763, 8.247], [1.94, 2.366, 6.206], [7.018, 6.134, 9.556], [6.772, 6.559, 11.093], [10.326, 4.081, 6.058], [7.068, 9.426, 5.753], [8.041, 10.284, 8.352], [0.317, 2.795, 8.251], [5.624, 8.376, 9.668], [8.471, -0.17, 13.94], [9.375, 7.399, 7.303], [2.1, 6.208, 6.852], [9.219, 7.242, 5.686], [4.06, 9.236, 6.012], [2.875, 1.327, 7.057], [9.461, 10.075, 12.577], [3.12, 4.274, 8.277], [8.546, 5.795, 5.36], [8.85, 4.567, 11.25], [5.436, 10.103, 11.572], [1.636, 7.568, 6.079], [7.268, 8.069, 11.472], [5.764, 4.244, 8.252], [7.926, 3.835, 10.114], [3.222, 3.13, 11.28], [8.265, 1.59, 6.188], [4.181, 8.243, 9.002], [0.533, 6.708, 10.303], [4.515, 3.095, 10.194], [7.56, 10.181, 9.881], [0.289, 7.352, 5.153], [3.415, 0.221, 6.013], [9.857, 5.744, 10.77], [3.007, 8.821, 9.959], [9.588, 9.929, 8.017], [3.007, 4.71, 11.752], [0.676, 1.482, 12.99], [6.908, 10.236, 13.572], [7.849, 1.303, 7.767], [10.303, 8.498, 8.066], [2.657, 5.803, 8.326], [1.406, 5.875, 9.29], [7.112, 9.356, 7.385], [8.732, 4.411, 6.179], [4.313, 8.902, 7.563], [8.168, 8.371, 5.151], [1.064, 1.765, 9.326], [3.7, 8.156, 12.463], [10.416, 8.037, 9.606], [4.19, 2.051, 7.703], [7.878, 3.098, 5.686], [4.662, 9.61, 16.38], [5.068, 2.523, 18.698], [4.318, 7.47, 17.134], [8.76, 9.169, 15.044], [1.135, 3.675, 22.722], [10.044, 8.169, 18.02], [4.636, 3.675, 22.722], [1.136, 8.924, 22.722], [9.888, 1.266, 20.712], [4.631, 5.27, 19.072], [2.913, 0.064, 17.011], [8.136, 8.923, 22.721], [8.494, 9.073, 17.062], [1.239, 4.002, 16.993], [6.308, 4.156, 18.551], [4.637, 8.923, 22.722], [3.019, 6.504, 18.442], [6.387, 9.241, 20.902], [6.385, 1.268, 20.712], [9.887, 9.24, 20.901], [8.091, -0.169, 18.921], [8.158, 6.949, 16.942], [9.994, 2.786, 13.99], [2.885, 7.773, 22.293], [4.633, 6.483, 22.66], [9.908, 5.092, 16.988], [9.887, 2.524, 22.294], [2.241, 6.465, 13.98], [4.637, 5.108, 21.192], [8.138, 3.674, 22.722], [8.139, 6.482, 22.662], [4.638, 1.234, 22.669], [1.208, 9.438, 17.471], [2.886, 3.992, 20.904], [10.373, 6.555, 14.829], [2.132, 8.188, 18.622], [9.887, 3.988, 20.9], [6.387, 2.523, 22.295], [9.887, 7.772, 22.293], [10.666, 2.902, 18.19], [1.136, 6.482, 22.666], [4.638, -0.139, 21.196], [2.881, 6.519, 20.708], [6.225, 4.935, 16.785], [1.137, 1.233, 22.668], [7.757, 2.442, 18.306], [6.118, 6.898, 16.277], [9.641, 1.393, 18.603], [2.888, 1.271, 20.714], [4.638, 5.427, 14.155], [9.718, 6.246, 18.582], [2.886, 2.525, 22.297], [8.684, 4.072, 14.878], [1.188, 0.389, 19.026], [3.134, 1.404, 18.595], [6.388, 3.991, 20.904], [6.387, 6.516, 20.71], [6.343, 0.947, 18.521], [6.488, 8.794, 17.132], [4.608, -0.034, 19.028], [1.15, 5.436, 18.962], [8.138, -0.142, 21.195], [1.136, 5.11, 21.192], [6.459, 3.425, 13.36], [5.429, 6.106, 11.85], [8.136, 1.232, 22.664], [1.138, -0.139, 21.195], [8.074, 5.188, 19.114], [8.139, 5.108, 21.193], [9.89, 6.516, 20.71], [6.386, 7.773, 22.292], [2.888, 9.244, 20.905], [1.522, 8.438, 15.721], [6.873, 2.425, 15.375], [8.91, 5.697, 15.553], [5.167, 9.457, 13.432], [5.852, 0.706, 16.609], [6.323, 5.094, 13.452], [7.278, 6.286, 14.621], [2.662, 1.685, 14.338], [9.572, 3.561, 12.197], [2.814, 2.98, 17.5], [8.772, 1.308, 14.51], [5.366, 8.255, 14.82], [7.785, 5.593, 12.029], [0.973, 3.25, 15.195], [3.58, 6.069, 12.85], [9.941, 0.108, 17.063], [5.748, 1.839, 11.958], [9.406, 7.71, 13.05]]}, "run_times": ["melt and quench of 2 cells with the learned potential PET-MAD, 64 runs (162 atoms): 1,758 to 5,861 s each on 4 vCPUs (AMD EPYC, Intel Xeon).", "r²SCAN relaxation, 127 runs (162 atoms): 90 to 885 s each on 16 vCPUs (AMD EPYC, Intel Xeon).", "HSE06 single point, 4 runs (162 atoms): 445 to 780 s each on 16 vCPUs (AMD EPYC, Intel Xeon)."]}